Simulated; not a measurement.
{"formula": "Mg5In2Si2", "space_group": "Cmce", "property": "orbital make-up of the electronic states", "method": {"name": "r²SCAN, with Löwdin's projections of the states", "program": "our DFT code", "known_error": "In our tests on 61 crystals, our DFT code and VASP agreed within 0.05 eV on a centre and 1 point on a share nine times in ten, but another choice of orbitals often changes a share by 10 to 60% of itself, and typically moves a centre by 0.1 eV, or by 0.3 for an early metal's d and 0.7 for a metal's p."}, "notes": ["Our DFT code projects the states on free atoms' orbitals, made orthogonal by Löwdin's method, and our own script averages over energy, so counts and shares are approximate.", "A shell's centre is the mean energy of the middle 80% of its filled states, over all its element's atoms, and its marks are the means around their 10% and 90% points. Its count includes its share of the bonds, so a formally empty shell has one too.", "Energies are from the Fermi level, and states are counted down to −17 eV. A shell may have gaps between its marks, so its centre is a mean and needn't be a level. Weight in a distant band can pull a mark far out, and the centre too.", "Densities of states are of both spins, and are converged to about 5%, except beside narrow peaks and in dips. Those at the Fermi level are averaged over about 0.1 eV, so beside a steep edge they take in its tail.", "The rest of the states lies in shells that aren't named, such as most elements' outer s, or in no orbital, as between the atoms. Most metals' empty p shells aren't projected on, so their neighbours' counts and shares take in part of that weight.", "These states are calculated without spin–orbit coupling, which would split In 5p."], "structure": {"cell": {"a": 16.694, "b": 6.757, "c": 6.752}, "sites": [["Mg", "4a", 0, 0, 0], ["Mg", "16g", 0.1198, 0.1807, 0.3186], ["In", "8d", 0.2322, 0, 0], ["Si", "8f", 0, 0.1219, 0.6216]], "relaxed_in": "r²SCAN", "starting_structure": "a calculated one from the Alexandria database"}, "values": {"filled_shells": {"In 5s": {"electrons_per_atom": 1.5, "centre_eV": -5.28, "lower_mark_eV": -7.7, "upper_mark_eV": -1.8}, "In 5p": {"electrons_per_atom": 2.8, "centre_eV": -2.39, "lower_mark_eV": -6.0, "upper_mark_eV": -0.4}, "Si 3p": {"electrons_per_atom": 4.0, "centre_eV": -3.08, "lower_mark_eV": -6.4, "upper_mark_eV": -0.8}}, "states_at_the_fermi_level_per_eV_per_atom": 0.27, "mean_states_per_eV_per_atom_in_ranges_from_the_fermi_level": {"−1.5 to 0 eV": 0.38, "−0.3 to 0 eV": 0.32, "0 to 0.3 eV": 0.23, "0 to 1.5 eV": 0.29}, "shares_at_the_fermi_level_percent": {"In 5p": 44, "Si 3p": 25, "In 5s": 8, "the rest": 23}, "states_at_the_fermi_level_per_eV_per_atom_of_its_element": {"In 5s": 0.096, "In 5p": 0.53, "Si 3p": 0.3}}, "ground_state": {"method": "r²SCAN", "program": "our DFT code", "energy_above_hull_meV_per_atom": 77, "magnetic_order": "none"}, "notes_on_the_results": {"notes": ["Within 1.5 eV of the Fermi level the density of states, per eV and atom and averaged over about 0.1 eV, is highest (0.52) at the upper end of that range. Within 1.5 eV of the Fermi level it is lowest (0.18) at +0.55 eV."]}, "run_times": {"this_property": ["Our DFT code, r²SCAN single point with density of states (18 atoms, 6×6×6 k-mesh, 1,210-point k-mesh for the density of states): 95 s on 16 vCPUs (Intel Xeon)."]}}